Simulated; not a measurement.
{"formula": "ScTi5Ga6", "space_group": "C2/m", "property": "magnetic ground state among collinear orders", "method": {"name": "r²SCAN", "program": "dft", "known_error": "On metals with no moment on V to Ni or in an f shell in our tests, it told rightly whether a magnet has a net moment or is an antiferromagnet in 4 of 7, gave moments to 7 of 18 that have no magnetic order, and made weak magnets' moments several times too large. Its competing phases and elements may have used any of our builds. Put on one zero, their energies agreed within 0.13 meV per atom in nine of ten, but about one magnetic run in fifty ended in another state."}, "notes": ["The moments are spins alone, and a site's is that within a sphere whose radius is about 0.4 of its atom's shortest bond.", "A label such as Ti1 counts that element's sites, in the structure's order.", "r²SCAN can give a metal moments that are too large, or that the real one lacks, and can choose the wrong order."], "caution": "Some of these results are doubtful; see the notes after them.", "structure": {"cell": {"a": 13.853, "b": 5.666, "c": 4.885, "beta": 90.41}, "sites": [["Sc", "2a", 0, 0, 0], ["Ti", "2b", 0, 0.5, 0], ["Ti", "4i", 0.1676, 0, 0.6597], ["Ti", "4i", 0.3336, 0, 0.3336], ["Ga", "4h", 0, 0.2578, 0.5], ["Ga", "8j", 0.1694, 0.2539, 0.1651]], "relaxed_in": "r²SCAN", "starting_structure": "a calculated one from the Alexandria database"}, "values": {"magnetic_order": "ferromagnetic", "kind_of_order_is_decided_in_this_method": false, "net_moment_μB_per_formula_unit": 2.1, "magnetisation_T": 0.13, "site_moments_μB": {"Sc": 0.32, "Ti1": 0.75, "Ti2": 0.57, "Ti3": -0.27}, "spin_polarisation_at_fermi_level_percent": -1, "list_of_orders": [{"order": "spins opposed in none of the Sc–Ti2 pairs at 2.86 Å, none at 3.96 Å, all of the Ti2–Ti2 pairs at 3.97 Å and none of the Ti1–Ti2 pairs at 4.03 Å (0.4 to 0.8 μB on only 3/5 of the Ti)", "energy_meV_per_magnetic_atom": -0.6}, {"order": "parallel spins", "energy_meV_per_magnetic_atom": 0}, {"order": "spins opposed in none of the Sc–Ti2 pairs at 2.86 Å, all at 3.96 Å, none of the Ti2–Ti2 pairs at 3.97 Å and none of the Ti1–Ti2 pairs at 4.03 Å (0.6 μB on only 3/5 of the Ti)", "energy_meV_per_magnetic_atom": 2.9}]}, "ground_state": {"method": "r²SCAN", "program": "dft", "energy_above_hull_meV_per_atom": 29}, "notes_on_the_results": {"notes": ["By their coarse meshes of k-points, the list's energies can be several meV off.", "The polarisation is averaged over about 0.1 eV, and is negative since it favours the minority spin.", "The magnetic order is undecided, since the lowest states are too close to rank with confidence. One of them has opposed spins and no net moment, and the values are for another. The opposed moments on Ti are too small to count in the order's name, and over 0.5 μB they would make it ferrimagnetic.", "This is the lowest state found from 44 collinear starts. The list's distances and energies, per magnetic atom, are from rougher runs with fewer k-points, on the structure relaxed from parallel spins. With the two compared states relaxed and with the full k-points, the best other state lies 0.1 meV per magnetic atom higher. The list leaves out further states, from +3.8 up. The atoms that count as magnetic here are 3/5 of the Ti."]}}